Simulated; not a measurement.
{"formula": "C24H22Na2O12P4", "space_group": "P-1", "property": "band gap", "method": {"name": "HSE06, without phonons or spin–orbit coupling, but for the values that name the coupling", "program": "dft", "known_error": "In our tests on 150 semiconductors to which it gave 1 to 4 eV, HSE06 missed the measured gap by 0.3 eV on average, and was up to about 1 eV too narrow in ionic ones."}, "notes": ["Coordinates of k are in the reciprocal axes of the conventional cell."], "structure": {"cell": {"a": 5.654, "b": 7.814, "c": 14.174, "alpha": 89.19, "beta": 84.76, "gamma": 82.56}, "sites": [["Na", "2i", 0.1978, 0.3144, 0.008], ["H", "2i", 0.005, 0.0391, 0.7223], ["H", "2i", 0.0845, 0.0117, 0.1155], ["H", "2i", 0.1321, 0.5058, 0.7733], ["H", "2i", 0.1003, 0.0989, 0.5566], ["H", "2i", 0.1819, 0.1555, 0.4254], ["H", "2i", 0.2512, 0.5833, 0.6105], ["H", "2i", 0.2792, 0.2132, 0.2588], ["H", "2i", 0.3443, 0.6438, 0.4814], ["H", "2i", 0.4608, 0.718, 0.3184], ["H", "2i", 0.4462, 0.5404, 0.889], ["H", "2i", 0.5043, 0.095, 0.8974], ["C", "2i", 0.0276, 0.4745, 0.7171], ["C", "2i", 0.0357, 0.5232, 0.4504], ["C", "2i", 0.0946, 0.5172, 0.624], ["C", "2i", 0.1729, 0.6101, 0.2605], ["C", "2i", 0.1842, -0.0033, 0.6904], ["C", "2i", 0.237, 0.6091, 0.4269], ["C", "2i", 0.2397, 0.0301, 0.5952], ["C", "2i", 0.3041, 0.6519, 0.3339], ["C", "2i", 0.357, 0.911, 0.7448], ["C", "2i", 0.361, 0.1107, 0.3945], ["C", "2i", 0.4154, 0.1443, 0.2993], ["C", "2i", 0.4695, 0.9797, 0.5505], ["P", "2i", 0.2581, 0.6625, 0.1393], ["P", "2i", 0.2977, 0.8868, 0.8703], ["O", "2i", 0.0248, 0.8736, 0.8926], ["O", "2i", 0.1057, 0.5816, 0.0772], ["O", "2i", 0.2604, 0.8582, 0.1316], ["O", "2i", 0.3339, 0.0611, 0.916], ["O", "2i", 0.4547, 0.736, 0.9058], ["O", "2i", 0.4666, 0.4114, 0.88]], "relaxed_in": "r²SCAN+rVV10", "starting_structure": "a measured one from the Crystallography Open Database"}, "values": {"band_gap_eV": 3.78, "gap_type": "indirect, but nearly direct", "valence_top_at": "zone-boundary point k = (0.5, 0.5, 0.5)", "conduction_bottom_at": "zone-boundary point k = (0.5, 0, 0.5)", "least_direct_gap_eV": 3.8, "least_direct_gap_at": "zone-boundary point k = (0.5, 0.5, 0.5)", "band_gap_with_spin_orbit_eV": 3.78}, "ground_state": {"method": "r²SCAN+rVV10", "program": "dft", "energy_above_hull_meV_per_atom": 111, "band_gap_eV": 3.12, "magnetic_order": "none"}, "notes_on_the_results": {"notes": ["Spin–orbit coupling doesn't change the gap in r²SCAN on this structure, and so is taken not to change HSE06's."]}, "run_times": {"this_property": ["HSE06 single point with band energies (64 atoms, 12 k-points, bands at 6 k-points): 38 s on 32 vCPUs (AMD EPYC).", "r²SCAN single point, 2 runs (64 atoms): 12 s (16 k-points) and 35 s (72 k-points) on 16 vCPUs (AMD EPYC).", "r²SCAN single point with band energies, 2 runs (64 atoms, 16 k-points): 20 s (bands at 30 k-points) and 37 s (bands at 71 k-points) on 16 vCPUs (AMD EPYC).", "r²SCAN+SOC single point with band energies (64 atoms, 16 k-points, with a search for the band edges over many further k-points): 42 s on 16 vCPUs (AMD EPYC).", "Together these used 59 vCPU-minutes.", "Of these, the runs added for a study of the band edges with spin–orbit coupling (methods run: r²SCAN, r²SCAN+SOC) used 39 vCPU-minutes.", "A calculation may also rest on runs that weren't added for it."]}}